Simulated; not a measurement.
{"reaction": "GaMe2(SiH3) → GaMe(SiH3) + Me", "what": "Loss of Me from dimethyl(silyl)gallium as a radical, in the gas", "ligands": {"Me": "methyl", "SiH3": "silyl"}, "about": "Each species is calculated as one uncharged molecule in vacuum, in its lowest form found, whatever its form in a real solid, liquid or vapour. Molecules are chosen to fill series, and some have never been made.", "series": ["Loss of Me from MMe2(SiH3) as a radical, in the gas", "Loss of X from Ga(SiH3)X2 as a radical, in the gas", "Loss of Me from GaMe2Z as a radical, in the gas"], "method": {"program": "The DFT code, in Gaussian basis sets, with all electrons and scalar relativity (X2C).", "structures": "Shapes, conformers and spins were searched with the learned potential OrbMol-v2. The lowest few of each spin were then relaxed in PBE0-D3(BJ), which also gave the harmonic vibrations. That used x2c-TZVPPall on C and H, and the energies' basis on other atoms.", "energies": "Single points on those structures, each with a search for lower electronic states, in x2c-TZVPPall (quadruple zeta from K on) with added diffuse functions, and with no counterpoise correction. Open shells are unrestricted, and so is a singlet where that lowers it. Each species has the spin that is lowest in ωB97M-V, which is the main method. ωB97M(2) is a double hybrid.", "CCSD(T)": "On restricted Hartree–Fock orbitals, in x2c-TZVPPall, plus MP2's change on going to x2c-QZVPPall with added diffuse functions. Hf to Hg instead have cc-pwCVTZ-PP and cc-pwCVQZ-PP, with core potentials. The valence is correlated, with any shells just under it, and the rest is frozen. It isn't extrapolated to a complete basis.", "thermal_terms": "An ideal gas at 1 bar, of rigid rotors with PBE0-D3(BJ)'s unscaled harmonic vibrations. The entropy of modes under about 100 cm⁻¹ is damped by Grimme's formula. Only one conformer counts, so entropies and free energies of floppy molecules are rough. All the methods share these terms, and the spin–orbit shift.", "charges_and_bond_orders": "Intrinsic charges and spin populations come from the DFT code's own form of intrinsic atomic orbitals, and bond orders are Wiberg–Mayer indices in similar orbitals.", "spin_orbit_coupling": "Only degenerate radicals' first-order lowering is counted, from their PBE0 orbitals, or for a free atom from the DFT code's built-in PBE atom."}, "check_against_measurements": "This reaction counts as unchecked, as the check had too few cases like it. On 36 measured main-group bond enthalpies (nearly all to H, halogens or alkyls, and none of them to Ga or In), ωB97M-V is off by a mean of 10 kJ/mol (3.1%), and passes the marks that were set beforehand.", "check_of_the_search": "Of 139 random reactions that were searched again, with 2.5 times the effort and other random starts, 0 of 263 species and 2 of 32 saddles came out over 4 kJ/mol lower. The largest fall in a barrier was 41 kJ/mol (13%). The reaction enthalpies moved by a mean of 0.1 kJ/mol (0.04%). That leaves out 1 whose repeat hadn't ended.", "products_less_reactants": {"enthalpy_at_298_K_kJ_per_mol": {"ωB97M-V": 307.6, "PBE0-D3(BJ)": 297.7, "r²SCAN-D4": 283.5, "ωB97M(2)": 312.8, "CCSD(T)": 309.3}, "agreement": "The 5 values agree on its sign. They span 29 kJ/mol, or 10% of ωB97M-V's.", "its_parts_kJ_per_mol": {"ωB97M-V electronic energy": 321.0, "spin–orbit shift": 0.0, "PBE0-D3(BJ) zero-point energy": -17.2, "heating to 298 K": 3.8}, "PBE0-D3(BJ)_entropy_at_298_K_J_per_mol_K": 152, "ωB97M-V_Gibbs_energy_at_1_bar_kJ_per_mol": {"298 K": 262, "500 K": 230, "700 K": 198}, "D3(BJ)_dispersion's_part_of_PBE0's_value_kJ_per_mol": 5.1}, "the_broken_bond_in_PBE0-D3(BJ)": {"ligand": "Me", "distances_Å": {"Ga–C": 1.965}, "bond_order": 0.9, "relaxed_force_constant_N_per_m": 225, "ligand's_intrinsic_charge_e": -0.3, "ligand's_Bader_charge_e": -0.42, "electronic_energy_to_part_the_unrelaxed_fragments_kJ_per_mol": 348, "their_relaxation_afterwards_kJ_per_mol": {"the rest": -2, "the ligand": -36}}, "ceilings_on_the_rate": {"method": "A rough ceiling, as no path was searched: the equilibrium constant, times the rate at which the two products would rejoin if every collision of hard spheres 5 Å across did so, and at most kT/h. A barrier to rejoining, a change of spin or the need to line up makes the real rate lower, perhaps by powers of ten. It's the forward rate alone, in the high-pressure limit, so a small molecule at a reactor's pressure can be far slower, and a surface far faster. The rates aren't checked against measurements, and an error of 10 kJ/mol changes one 8-fold at 300 °C. The methods share their entropies, whose error can be tenfold too, and isn't in the spread.", "200 °C": {"log10_of_the_rate_per_s": {"ωB97M-V": -15.8, "PBE0-D3(BJ)": -14.7, "r²SCAN-D4": -13.2, "ωB97M(2)": -16.4, "CCSD(T)": -16.0}, "spread_across_methods_in_powers_of_ten": 3.2, "in_ωB97M-V": {"set_by": "the products' parting", "ΔH_kJ_per_mol": 308, "log10_of_the_prefactor_of_exp(−ΔH/RT)_per_s": 18.1}}, "300 °C": {"log10_of_the_rate_per_s": {"ωB97M-V": -9.9, "PBE0-D3(BJ)": -9.0, "r²SCAN-D4": -7.7, "ωB97M(2)": -10.4, "CCSD(T)": -10.1}, "spread_across_methods_in_powers_of_ten": 2.7, "in_ωB97M-V": {"set_by": "the products' parting", "ΔH_kJ_per_mol": 307, "log10_of_the_prefactor_of_exp(−ΔH/RT)_per_s": 18.1}}, "400 °C": {"log10_of_the_rate_per_s": {"ωB97M-V": -5.7, "PBE0-D3(BJ)": -5.0, "r²SCAN-D4": -3.9, "ωB97M(2)": -6.1, "CCSD(T)": -5.9}, "spread_across_methods_in_powers_of_ten": 2.3, "in_ωB97M-V": {"set_by": "the products' parting", "ΔH_kJ_per_mol": 306, "log10_of_the_prefactor_of_exp(−ΔH/RT)_per_s": 18.0}}}, "species": [{"species": "GaMe2(SiH3)", "name": "dimethyl(silyl)gallium", "formula": "C2H9GaSi", "spin": "singlet", "starts_relaxed": {"by the learned potential": 16, "by DFT, until clearly higher": 1}, "in_PBE0-D3(BJ)": {"bonds_to_the_centre": [{"ligand": "Me", "count": 2, "distances_Å": {"Ga–C": 1.964}, "bond_order": 0.9, "relaxed_force_constant_N_per_m": 225, "ligand's_intrinsic_charge_e": -0.3}, {"ligand": "SiH3", "count": 1, "distances_Å": {"Ga–Si": 2.411}, "bond_order": 0.94, "relaxed_force_constant_N_per_m": 131, "ligand's_intrinsic_charge_e": -0.12}], "angles_degrees": {"C–Ga–C": [118], "C–Ga–Si": [120, 122]}, "centre's_charge_e": {"intrinsic": 0.71, "Bader": 1.02}, "dipole_moment_D": 1.16, "highest_filled_level_eV": -7.07, "orbital_gap_eV": 5.65, "zero_point_energy_kJ_per_mol": 249.6, "entropy_at_298_K_J_per_mol_K": 390, "strongest_harmonic_infrared_bands_[cm⁻¹,km/mol]": [[785, 134], [863, 180], [939, 78], [2177, 80], [2192, 208]], "atoms_Å": "Ga 0.000 0.000 0.000; C 1.487 -1.111 0.640; H 2.344 -0.476 0.883; H 1.197 -1.618 1.565; H 1.805 -1.861 -0.083; C -0.702 1.380 1.209; H 0.091 2.094 1.449; H -1.547 1.928 0.794; H -1.011 0.921 2.152; Si -0.922 -0.272 -2.211; H -2.404 -0.112 -2.226; H -0.369 0.777 -3.117; H -0.608 -1.591 -2.830"}}, {"species": "GaMe(SiH3)", "name": "methyl(silyl)gallium", "formula": "CH6GaSi", "spin": "doublet", "⟨S²⟩_in_ωB97M-V": 0.753, "starts_relaxed": {"by the learned potential": 16, "by DFT, until clearly higher": 1}, "in_PBE0-D3(BJ)": {"bonds_to_the_centre": [{"ligand": "Me", "count": 1, "distances_Å": {"Ga–C": 1.981}, "bond_order": 0.93, "relaxed_force_constant_N_per_m": 200, "ligand's_intrinsic_charge_e": -0.27}, {"ligand": "SiH3", "count": 1, "distances_Å": {"Ga–Si": 2.445}, "bond_order": 0.97, "relaxed_force_constant_N_per_m": 105, "ligand's_intrinsic_charge_e": -0.09}], "angles_degrees": {"C–Ga–Si": [124]}, "centre's_charge_e": {"intrinsic": 0.36, "Bader": 0.53}, "centre's_intrinsic_spin_population": 0.77, "dipole_moment_D": 1.09, "highest_filled_level_eV": -5.09, "orbital_gap_eV": 2.84, "zero_point_energy_kJ_per_mol": 154.2, "entropy_at_298_K_J_per_mol_K": 348, "strongest_harmonic_infrared_bands_[cm⁻¹,km/mol]": [[536, 41], [843, 295], [932, 79], [2167, 116], [2196, 167]], "atoms_Å": "Ga 0.000 0.000 0.000; C 0.240 1.686 -1.011; H -0.053 1.598 -2.056; H 1.291 1.984 -0.955; H -0.357 2.469 -0.535; Si 0.538 -0.243 2.372; H -0.699 -0.660 3.090; H 1.087 0.957 3.072; H 1.531 -1.345 2.516"}}, {"species": "Me", "name": "methyl radical", "formula": "CH3", "smiles": "[CH3]", "spin": "doublet", "⟨S²⟩_in_ωB97M-V": 0.753}], "run_times": ["search over shapes, conformers and spins, with the learned potential OrbMol-v2, 3 runs (4 to 13 atoms): 14 to 38 s each on 4 vCPUs (AMD EPYC).", "PBE0-D3(BJ) relaxations and vibrations, in the DFT code, 3 runs (4 to 13 atoms): 14 to 254 s each on 4 vCPUs (AMD EPYC, Intel Xeon).", "single points in four functionals, with PBE0's charges and bond orders, in the DFT code, 3 runs (4 to 13 atoms): 15 to 103 s each on 4 vCPUs (AMD EPYC).", "CCSD(T) in a triple-zeta basis, and MP2 in a quadruple-zeta one, in the DFT code (13 atoms): 41 s on 16 vCPUs (AMD EPYC).", "CCSD(T) in a triple-zeta basis, and MP2 in a quadruple-zeta one, in the DFT code (9 atoms): 103 s on 8 vCPUs (AMD EPYC).", "CCSD(T) in a triple-zeta basis, and MP2 in a quadruple-zeta one, in the DFT code (4 atoms): 4 s on 4 vCPUs (AMD EPYC).", "PBE0-D3(BJ) single points of the two unrelaxed fragments, in the DFT code (9 atoms): 10 s on 4 vCPUs (AMD EPYC)."]}